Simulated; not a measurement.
{"formula": "NiPd2S2", "space_group": "Ibam", "property": "electric field gradients and quadrupole couplings", "method": {"name": "r²SCAN", "program": "our DFT code", "known_error": "In our tests on 74 crystals, 83 quadrupole couplings of various elements lay typically 10% from the measured ones, and within 25% four times in five, though small ones can be far off."}, "notes": ["The gradients are for atoms at rest. Vzz is the tensor's principal value of largest size. A coupling is the size of eQVzz/h, for the isotope's tabulated quadrupole moment Q (Stone, IAEA, INDC(NDS)-0833, 2021).", "The gradient at Ni is less sure than the known error says. In our repeats of gradients over 0.3 × 10²¹ V/m² that passed our other checks, our DFT code's and VASP's sizes differed by over a quarter at 17 of 48 sites of Ni and 12 of 44 of Ir, against 4% of all others."], "caution": "Some of these results are doubtful; see the notes after them.", "values": {"sites": {"Ni": {"Vzz_1e21_V_per_m2": 3.8, "asymmetry": 0.17, "isotope": "61Ni", "quadrupole_coupling_size_MHz": 14.9, "highest_NQR_line_MHz": 7.47}, "Pd": {"Vzz_1e21_V_per_m2": null}, "S": {"Vzz_1e21_V_per_m2": -3.02, "asymmetry": 0.06, "Vzz_axis": "towards a neighbouring Pd", "isotope": "33S", "quadrupole_coupling_size_MHz": 5.07, "highest_NQR_line_MHz": 2.53}}}, "structure": {"cell": {"a": 5.839, "b": 10.231, "c": 4.858}, "sites": [["Ni", "4a", 0, 0, 0.25], ["Pd", "8j", 0.1192, 0.379, 0], ["S", "8j", 0.2164, 0.1387, 0]], "relaxed_in": "r²SCAN", "starting_structure": "a calculated one from the Alexandria database"}, "ground_state": {"method": "r²SCAN", "program": "our DFT code", "energy_above_hull_meV_per_atom": 112, "magnetic_order": "none"}, "notes_on_the_results": {"notes": ["In 10²¹ V/m², Vzz comes out as −4.35 (asymmetry 0.04) at Pd. That isn't given as a value, since it's what is left of large parts that cancel, on which our codes have disagreed.", "Among the atoms of S, Vzz lies along 2 different directions.", "By Löwdin's projections, S's p orbital along the axis of Vzz holds 1.55 electrons, and the two across it 1.47 each on average. These counts move charge from anions to cations, so they compare only between sites with like neighbours, and to about 0.03 electron. In our tests an imbalance of under 0.2 electron followed the gradient poorly.", "At Ni, a coarser mesh of k-points may change the gradient by up to a quarter, or by 0.04 × 10²¹ V/m² where it is small."]}, "run_times": {"this_property": ["Our DFT code, r²SCAN single point with electric field gradients, 2 runs (10 atoms): 13 s (1,280 k-points) and 21 s (3,072 k-points) on 16 vCPUs (AMD EPYC).", "Our DFT code, r²SCAN single point (10 atoms, 600 k-points): 41 s on 4 vCPUs (AMD EPYC).", "Together these used 12 vCPU-minutes."]}}